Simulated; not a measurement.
{"formula": "WRh3", "space_group": "P6_3/mmc", "property": "surface energy and work function", "of": {"face": "(1 0 -1 1)", "termination": "WRh, with 2 Rh at 1.07 Å beneath it as cut"}, "method": {"name": "r²SCAN on a slab", "program": "dft", "known_error": "In our r²SCAN tests, work functions were 0.2 eV too low on average and up to 0.7 (37 faces of 16 crystals), and five elements' mean surface energies within 21% of measurement; compounds' are untested."}, "notes": ["The surface stress is rough: in our test on one face of a metal, it went from 0.8 to 1.9 N/m with the mesh and the thickness.", "The cut breaks 28.5 Rh–Rh (2.68 to 2.74 Å) and 28.5 W–Rh (2.68 to 2.73 Å) bonds per nm², for the two new faces together.", "The slab is bare and stoichiometric. A learned potential (PET-OMat) chose its cut and starting positions, from which r²SCAN relaxed it. A reconstruction may have been missed, and no other thickness was tried.", "The values leave out spin–orbit coupling."], "caution": "The crystal's structure or ground state is in some doubt; see the notes after the results.", "structure": {"cell": {"a": 5.467, "c": 4.34}, "sites": [["W", "2c", "1/3", "2/3", 0.25], ["Rh", "6h", 0.833, 0.666, 0.25]], "relaxed_in": "r²SCAN", "starting_structure": "a measured one from the Crystallography Open Database", "slab": {"atoms": 32, "thickness_A": 12.8, "surface_cell": {"a": 5.47, "b": 6.98, "gamma": 66.9}}}, "values": {"surface_energy_J_per_m2": 3.06, "work_function_eV": 4.61, "tensile_surface_stress_averaged_over_directions_N_per_m": 2.7, "outer_atoms_move_out_from_slab_middle_A": {"W": -0.28, "Rh": -0.09}}, "ground_state": {"method": "r²SCAN", "program": "dft", "energy_above_hull_meV_per_atom": 0, "magnetic_order": "none"}, "notes_on_the_results": {"notes": ["Another cut of this face gives 2.96 J/m².", "The remaining notes are on the crystal's structure and ground state.", "Learned potentials relaxed some other structures of this formula and put them higher, and DFT didn't calculate them, so one may still be lower."]}, "run_times": {"this_property": ["The learned potential PET-OMat, first guess at the structure, which DFT may not use (8 atoms): 7 s on 4 vCPUs (AMD EPYC).", "The learned potential PET-OMat, screening and relaxations of candidate slabs, 3 runs (at most 112 atoms): from 22 s (1 face) to 1.9 min (12 faces) on 16 vCPUs (Intel Xeon), summing to 3.1 min.", "r²SCAN relaxation in a fixed cell, 4 runs (cell with vacuum): from 20 s (24 atoms, 49 k-points, 3 steps) to 3.5 min (32 atoms, 49 k-points, 6 steps) on 16 vCPUs (AMD EPYC), summing to 7.5 min.", "r²SCAN single point, 4 runs (cell with vacuum): from 13 s (24 atoms, 100 k-points) to 1.8 min (32 atoms, 100 k-points) on 16 vCPUs, summing to 3.9 min.", "r²SCAN single point, 3 runs (8 atoms): from 18 s (1,500 k-points) to 86 s (2,100 k-points) on 4 vCPUs (AMD EPYC), summing to 3.0 min.", "Together these used 4.1 vCPU-hours.", "These runs were for 4 cuts of its faces together."]}}